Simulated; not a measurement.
{"formula": "KTa(AsO4)2", "space_group": "C2/m", "property": "orbital make-up of the electronic states", "method": {"name": "r²SCAN, with Löwdin's projections of the states", "program": "our DFT code", "known_error": "In our tests on 61 crystals, our DFT code and VASP agreed within 0.05 eV on a centre and 1 point on a share nine times in ten, but another choice of orbitals often changes a share by 10 to 60% of itself, and typically moves a centre by 0.1 eV, or by 0.3 for an early metal's d and 0.7 for a metal's p."}, "notes": ["Our DFT code projects the states on free atoms' orbitals, made orthogonal by Löwdin's method, and our own script averages over energy, so counts and shares are approximate.", "A shell's centre is the mean energy of the middle 80% of its filled states, over all its element's atoms, and its marks are the means around their 10% and 90% points. Its count includes its share of the bonds, so a formally empty shell has one too.", "What a shell has below the lowest energy that is counted, as in the 2s bands of N, O and F, is left out, so its count can be short.", "Energies are from the valence-band top, and states are counted down to −12 eV, or −17 for K 3p and As 4s. A shell may have gaps between its marks, so its centre is a mean and needn't be a level. Weight in a distant band can pull a mark far out, and the centre too.", "The shares of the highest filled and the lowest empty state are means over any states that are degenerate with them. Those within 0.3 eV can differ, since a flatter band nearby can outweigh that state.", "The rest of the states lies in shells that aren't named, such as most elements' outer s, or in no orbital, as between the atoms. Most metals' empty p shells aren't projected on, so their neighbours' counts and shares take in part of that weight.", "These states are calculated without spin–orbit coupling, which would split Ta 5d.", "The remaining notes are on the crystal's structure and ground state.", "In a wide-gap oxide of Ti, V, Nb, Ta, Mo or W, the gap in r²SCAN is typically 0 to 15% below the measured edge of absorption, by our tests."], "values": {"filled_shells": {"K 3p": {"electrons_per_atom": 6.0, "centre_eV": -10.62, "lower_mark_eV": -10.7, "upper_mark_eV": -10.6}, "Ta 5d": {"electrons_per_atom": 2.3, "centre_eV": -4.33, "lower_mark_eV": -7.7, "upper_mark_eV": -2.2}, "As 4s": {"electrons_per_atom": 0.5, "centre_eV": -8.56, "lower_mark_eV": -9.2, "upper_mark_eV": -5.3}, "As 4p": {"electrons_per_atom": 1.2, "centre_eV": -4.63, "lower_mark_eV": -6.5, "upper_mark_eV": -1.4}, "O 2p": {"electrons_per_atom": 4.9, "centre_eV": -2.42, "lower_mark_eV": -6.2, "upper_mark_eV": -0.4}}, "shares_within_0.3_eV_of_the_valence_band_top_percent": {"O 2p": 96, "As 4p": 2, "the rest": 2}, "shares_within_0.3_eV_of_the_conduction_band_bottom_percent": {"Ta 5d": 59, "O 2p": 15, "As 4s": 14, "As 4p": 2, "the rest": 9}, "shares_of_the_highest_filled_state_percent": {"O 2p": 97, "As 4p": 1, "the rest": 2}, "shares_of_the_lowest_empty_state_percent": {"Ta 5d": 58, "As 4s": 15, "O 2p": 14, "As 4p": 2, "the rest": 10}}, "structure": {"cell": {"a": 8.63, "b": 5.472, "c": 8.08, "beta": 93.88}, "sites": [["K", "2a", 0, 0, 0], ["Ta", "2c", 0, 0, 0.5], ["As", "4i", 0.3652, 0, 0.7134], ["O", "4i", 0.2227, 0, 0.5561], ["O", "4i", 0.3091, 0, 0.901], ["O", "8j", 0.0232, 0.2518, 0.3273]], "relaxed_in": "r²SCAN", "starting_structure": "a calculated one, made by putting other elements into a structure from the Materials Project or the Crystallography Open Database and relaxing it with the learned potential PET-OMat"}, "ground_state": {"method": "r²SCAN", "program": "our DFT code", "energy_above_hull_meV_per_atom": 2, "magnetic_order": "none"}, "notes_on_the_results": {"notes": ["The highest energy at which K 3p holds most of the states is −10.50 eV, and the next band begins 1.15 eV above that."]}, "run_times": {"this_property": ["Our DFT code, r²SCAN single point with density of states (12 atoms, 108 k-points, 1,008-point k-mesh for the density of states): 21 s on 16 vCPUs (Intel Xeon)."]}}